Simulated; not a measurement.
{"formula": "SrGeO3", "space_group": "Pm-3m", "property": "relaxed structure and ground state", "method": {"name": "r²SCAN+D4", "program": "dft", "in_general": "The crystal is relaxed with density functional theory in a plane-wave PAW code, using r²SCAN+D4, with spin. That is r²SCAN, a meta-GGA functional, with the D4 correction for dispersion forces. DFT starts from a learned potential's guess (PET-MAD or PET-OMat) where that lies near the starting structure, and from the starting structure too where the guess goes far. A few collinear magnetic orders are tried wherever a moment survives, and the relaxation keeps the starting symmetry unless such an order lowers it. All this is at 0 K, for perfectly ordered crystals, without zero-point energy, spin–orbit coupling or a Hubbard U. D4 adds an attraction between pairs of atoms, whose strength goes by their elements, their numbers of neighbours and their estimated charges, and a term for triples. For many elements the pairs' strength can change abruptly with the number of neighbours, which put steps of up to 40 meV per atom in the energies of their measured crystals as we scaled the cells. Such steps turned up with Be, Na, Mg, K, Ca, Cr, Mn, Fe, Co, Ni, Rb, Sr, Tc, Ru, Pd, In, Sn, Cs, Ba, Eu, Re, Os, Tl and Pb, though seldom with some of them. Smaller ones, of up to about 7 meV per atom, also turned up with some of the other elements, most often Mo and W."}, "notes": ["The dispersion term of r²SCAN+D4 can change abruptly with an atom's number of neighbours. As we scaled measured crystals' cells, this put steps of up to 14 meV per atom in the energies of some with Sr. We didn't check this crystal or its elements' references for such a step. One could make its cell and energy wrong."], "structure": {"cell": {"a": 3.795}, "sites": [["Sr", "1a", 0, 0, 0], ["Ge", "1b", 0.5, 0.5, 0.5], ["O", "3c", 0, 0.5, 0.5]], "relaxed_in": "r²SCAN+D4", "starting_structure": "a measured one from the Crystallography Open Database", "before_relaxation": {"space_group": "Pm-3m", "cell": {"a": 3.797}, "sites": [["Sr", "1a", 0, 0, 0], ["Ge", "1b", 0.5, 0.5, 0.5], ["O", "3c", 0, 0.5, 0.5]]}}, "values": {"volume_Å3_per_atom": 10.93, "density_g_per_cm3": 6.33, "formation_energy_eV_per_atom": -2.493, "band_gap_eV": 1.03, "least_direct_gap_eV": 1.8, "magnetic_order": "none"}, "measured": ["Measured at 298 K: a = 3.797 Å (Nakatsuka et al., Journal of Mineralogical and Petrological Sciences 113, 280, 2018; COD 1551299). That crystal was made under high pressure. The relaxed volume is 0.2% smaller."], "notes_on_the_results": {"notes": ["Relaxed SrGeO₃: space group Pm-3m, 5 atoms in the primitive cell, 10.93 Å³ per atom, 6.33 g/cm³", "Neighbours: Sr has 12 O at 2.68 Å [SrO₁₂ cuboctahedron]. Ge has 6 O at 1.90 Å [GeO₆ octahedron]. O has 2 Ge at 1.90 Å (180° apart) and 4 Sr at 2.68 Å. The shortest Sr–Ge distance is 3.29 Å, Sr–Sr 3.79 Å and Ge–Ge 3.79 Å.", "Formation energy: −2.493 eV per atom, from fcc Sr (space group Fm-3m, ferromagnetic in r²SCAN+D4, unlike the real metal; the moments lower it by about 8 meV per atom), Ge (space group Fd-3m) and O₂ molecules.", "Magnetism: no moments survive from a start with parallel spins.", "Band gap (r²SCAN+D4): 1.03 eV, indirect, from R to Γ. The least direct gap is 1.80 eV, at Γ."]}, "run_times": {"this_calculation": ["The learned potential PET-MAD, first guess at the structure, which DFT may not use (5 atoms): 11 s on 4 vCPUs (Intel Xeon).", "r²SCAN+D4 single point, 2 runs (5 atoms): 4 s (686 k-points) and 5 s (256 k-points, spin-polarised) on 4 vCPUs (AMD EPYC).", "r²SCAN+D4 relaxation (5 atoms, 500 k-points, 5 steps): 6 s on 4 vCPUs (AMD EPYC).", "r²SCAN+D4 single point with band energies, 2 runs (5 atoms, 256 k-points): 4 s (bands at 16 k-points) and 5 s (bands at 72 k-points) on 4 vCPUs (AMD EPYC).", "Together these used 2.3 vCPU-minutes."]}}